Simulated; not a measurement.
{"formula": "Sr2MnMoO6", "space_group": "P2_1/c", "property": "altermagnetism and spin splitting", "method": {"name": "r²SCAN+U (U = 1.7 eV on Mn and 2.7 eV on Mo)", "program": "dft", "known_error": "Its classing of a given order agreed with a second analysis for all 137 antiferromagnets in our tests, so it is as sure as the calculated order and structure."}, "notes": ["These values belong to the calculated collinear order, which may well not be the real one, and another order would have others.", "In the calculated order, spins are opposed in half of the Mn–Mn pairs at 5.66 Å and in all at 8.00 Å. The real crystal's pattern can be another.", "The remaining notes are on the crystal's structure and ground state.", "In our tests on oxides of divalent Mn or Ni, the gap in r²SCAN with a U was mostly too narrow, by up to 1.8 eV.", "r²SCAN+U can choose the wrong magnetic order, or give one to a crystal that really has none."], "values": {"is_altermagnet": false, "largest_spin_moment_within_a_sphere_μB": 4.16, "best_other_order_less_best_altermagnet_meV_per_magnetic_atom": -3.4}, "measured": ["Measured: ordered moment 4.17 μB (for Mn, 1.8 K, neutron powder diffraction)."], "structure": {"cell": {"a": 5.662, "b": 5.676, "c": 9.788, "beta": 125.23}, "sites": [["Sr", "4e", 0.2542, 0.0281, 0.7495], ["Mn", "2a", 0, 0, 0], ["Mo", "2d", 0.5, 0, 0.5], ["O", "4e", 0.2011, 0.0127, 0.2642], ["O", "4e", 0.2655, 0.7046, 0.0321], ["O", "4e", 0.3317, 0.2316, 0.0339]], "relaxed_in": "r²SCAN+U (U = 1.7 eV on Mn and 2.7 eV on Mo)", "starting_structure": "a measured one from the Crystallography Open Database"}, "ground_state": {"method": "r²SCAN+U", "program": "dft", "energy_above_hull_meV_per_atom": 0, "magnetic_order": "antiferromagnetic"}, "notes_on_the_results": {"notes": ["It isn't an altermagnet, since a translation takes one spin's atoms to the other's, which makes the two spins' bands the same at every k-point. Of the orders that were searched, the best altermagnet lies 3.4 meV per Mn higher. That compares the best order of each sort on the structure and k-points of the search's rougher runs, and so leaves out what each gains by relaxing."]}}